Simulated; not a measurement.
{"formula": "YCu2Zn2", "space_group": "I4/mmm", "property": "Bader charges", "method": {"name": "r²SCAN, with Bader's analysis of the density", "program": "our DFT code", "known_error": "In our tests on over 100 crystals, our DFT code's and VASP's mean charges of an element differed by 0.01 e in the median, and by about 0.3 e at most, in perchlorates, where our DFT code's match a calculation with all the electrons."}, "notes": ["A Bader charge is not an oxidation state: in a salt it's usually smaller, and in an alloy it also counts how the atoms share the space.", "Our own script averages the atoms' charges, and gives any maximum of the density on a bond between two like atoms of a non-metal or metalloid to those atoms.", "Electrons between the atoms, as in an electride, count as an atom's unless the density has a maximum there."], "structure": {"cell": {"a": 3.902, "c": 10.905}, "sites": [["Y", "2a", 0, 0, 0], ["Cu", "4e", 0, 0, 0.3906], ["Zn", "4d", 0, 0.5, 0.25]], "relaxed_in": "r²SCAN", "starting_structure": "a calculated one from the Alexandria database"}, "values": {"mean_charges_e": {"Y": 1.74, "Cu": -0.75, "Zn": -0.12}, "mean_basin_volumes_Å3": {"Y": 15.8, "Cu": 17.6, "Zn": 16.0}}, "ground_state": {"method": "r²SCAN", "program": "our DFT code", "energy_above_hull_meV_per_atom": 55, "magnetic_order": "none"}, "run_times": {"this_property": ["Our DFT code, r²SCAN single point with Bader charges (5 atoms, 972 k-points): 13 s on 4 vCPUs (AMD EPYC)."]}}